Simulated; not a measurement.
{"formula": "Mg2PdSn", "space_group": "Pmmn", "property": "optical response and colour of a metal", "method": {"name": "r²SCAN", "program": "dft", "known_error": "In our tests on 21 metals, its reflectance near 633 nm missed the measured one by 4 percentage points in the median, but by 19 to 28 in copper, TiN and AuAl₂, and in an earlier test by 38 in VN."}, "notes": ["The spectrum is that of independent particles, without local fields or spin–orbit coupling. The free electrons' damping isn't calculated, but taken as 0.1 eV. The transitions between bands are smeared by 0.1 eV, and their lifetimes, which would smooth peaks and dips, are left out.", "A reflectance is a flat surface's at normal incidence, and the colour is that of its mirror reflection in daylight. They and ε are means over polarisations. The film is free-standing and has that mean ε, and the sunlight is AM1.5G. The sphere is far smaller than the wavelength, and a value for a range is a mean over photon energy.", "The lowest plasmon is taken as the first energy at which ε₁ rises through zero with an ε₂ under 2, or under 5 if that zero is sharp. The strongest peak of energy loss can lie far higher. Over 8 eV ε₁ often grazes zero, so the plasmon can be many eV wide, and another zero could have counted. Its energy hasn't been tested against measurement."], "structure": {"origin_choice": 2, "cell": {"a": 4.757, "b": 6.025, "c": 5.209}, "sites": [["Mg", "4e", 0.25, 0.5012, 0.1707], ["Pd", "2a", 0.25, 0.25, 0.6817], ["Sn", "2b", 0.25, 0.75, 0.6532]], "relaxed_in": "r²SCAN", "starting_structure": "a calculated one from the Alexandria database"}, "values": {"unscreened_plasma_energy_of_free_electrons_eV": 5.22, "least_unscreened_plasma_energy_over_polarisations_eV": 4.13, "polarisation_of_plasmon_and_onset": "along b", "lowest_plasmon_eV": 13.82, "interband_onset_eV": null, "reflectance_percent": {"450 nm": 65, "550 nm": 69, "633 nm": 69, "650 nm": 69}, "permittivity_at_633_nm": {"ε1": -12, "ε2": 26}, "interband_ε2": {"0.5 eV": 57, "0.75 eV": 40, "1 eV": 32, "1.25 eV": 35, "1.5 eV": 43, "2 eV": 25, "3 eV": 11, "5 eV": 5.4}, "plasmonic_quality_−ε1/ε2_at_633_nm": 0.45, "colour_CIELAB": {"L*": 86, "a*": -1, "b*": 3, "C*": 3}, "sunlight_absorbed_by_an_opaque_piece_percent": 32, "daylight_through_a_10_nm_film_percent": 18, "width_of_hyperbolic_range_eV": 0.0, "absorption_of_a_small_sphere_in_water_um2_per_um3": {"400 to 700 nm": 13, "700 to 1350 nm": 3.6}, "mean_interband_ε2_from_800_to_2500_nm": 40}, "ground_state": {"method": "r²SCAN", "program": "dft", "energy_above_hull_meV_per_atom": 73, "magnetic_order": "none"}, "notes_on_the_results": {"notes": ["The free electrons' plasma energy is 5.22 eV (5.3 along a, 6.0 along b and 4.1 along c). The plasmon is given for light polarised along b, where the crystal conducts best. With the transitions between bands, the lowest plasmon lies at 13.82 eV, where that polarisation's ε₁ rises through zero and ε₂, with the free electrons' part, is 0.55.", "Up to 8 eV, the mean ε₂ of the transitions between bands has a local peak of 43 at 1.5 eV. For light polarised along b, the ε₂ of the transitions between bands is already over 1 at 0.3 eV, the lowest energy that is looked at, so no onset is given. A clear window, in which it stays under 1 just above the plasmon, is looked for only where the plasmon lies under 5 eV.", "At 633 nm, by axis, ε is −11 + 25i along a, −23 + 21i along b and −2.1 + 33i along c. Depending on the polarisation, it reflects 66% along a, 77% along b and 63% along c, a contrast of 15 points by the unrounded values.", "The absorption of a small sphere of it in water has no strong, clear peak between 0.5 and 5 eV, but rises to 99 μm² per μm³ by 5 eV. The sphere's plasmon needs ε₁ near −3.5 and a small ε₂.", "From 0.71 eV to 1.55 eV, ε₁ is negative for one polarisation and positive for another. But to count as hyperbolic it has to be larger in size than ε₂ in both, and no such range is 0.05 eV wide. Within that stretch it comes nearest at 1.10 eV, where ε is −7.3 + 29i along a, −16 + 39i along b and 13 + 32i along c."]}, "run_times": {"this_property": ["r²SCAN single point with independent-particle optics (8 atoms, 420 k-points, 210-point k-mesh for the optics, 108 bands, k·p interpolation between the k-points): 2.2 min on 4 vCPUs (Intel Xeon)."]}}